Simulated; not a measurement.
{"formula": "Mn2TaSe6", "space_group": "C2/m", "property": "relaxed structure and formation energy", "method": {"name": "r²SCAN+rVV10", "program": "dft", "known_error": "On layered crystals in our tests, it missed measured formation enthalpies by 0.08 eV per atom and volumes by 1.9% on average. Its competing phases and elements may have used any of our builds. Put on one zero, their energies agreed within 0.13 meV per atom in nine of ten, but about one magnetic run in fifty ended in another state."}, "notes": ["A learned potential took the relaxation's first steps, and DFT finished it. No distortion of lower symmetry was looked for, except any that an order of spins or orbitals brings, so the crystal may be unstable against one.", "The values with spin–orbit coupling rest on a further run, with no atom moved and the spins started along c. All the others leave it out.", "The hull is built from a list of measured and predicted phases of these elements, in the same method. Most of those were relaxed by a learned potential and then loosely by DFT, which in a few left the potential's cell as it was.", "In our tests the cohesive energies of 22 transition metals missed by 0.4 eV per atom on average, and a compound carries its elements' errors in proportion.", "The states at the Fermi level are averaged over about 0.1 eV.", "A label such as Se1 counts that element's sites, in the structure's order.", "The formation energy is relative to antiferromagnetic δ-Mn (lower in r²SCAN+rVV10 than its usual form), bcc Ta and trigonal Se.", "Our list of phases has no other structure of this formula, so none was compared.", "Without a U, r²SCAN+rVV10 can turn an insulating sulfide or selenide with moments into a metal, as r²SCAN did GaV₄S₈ in our tests, though most such metals had no gap in HSE06 either.", "r²SCAN+rVV10 can give a metal moments that are too large, or that the real one lacks, and can choose the wrong order."], "structure": {"cell": {"a": 13.442, "b": 3.565, "c": 8.612, "beta": 106.74}, "sites": [["Mn", "4i", 0.3325, 0, 0.6665], ["Ta", "2a", 0, 0, 0], ["Se", "4i", 0.1444, 0, 0.5233], ["Se", "4i", 0.1955, 0, 0.1408], ["Se", "4i", 0.4726, 0, 0.2018]], "relaxed_in": "r²SCAN+rVV10", "before_relaxation": {"source": "a calculated one from the Alexandria database", "space_group": "C2/m", "cell": {"a": 15.09, "b": 3.483, "c": 8.784, "beta": 114.03}, "sites": [["Mn", "4i", 0.3368, 0, 0.6757], ["Ta", "2a", 0, 0, 0], ["Se", "4i", 0.1589, 0, 0.52], ["Se", "4i", 0.1881, 0, 0.1441], ["Se", "4i", 0.4833, 0, 0.207]]}}, "values": {"formation_energy_eV_per_atom": -0.748, "energy_above_hull_meV_per_atom": 26, "cohesive_energy_eV_per_atom": 4.24, "band_gap_eV": 0.0, "states_at_fermi_level_per_eV_per_atom": 0.32, "unenhanced_sommerfeld_coefficient_mJ_per_K2_per_mol_of_atoms": 0.76, "density_g_per_cm3": 6.43, "volume_Å3_per_atom": 21.95, "magnetic_order": "ferromagnetic", "kind_of_order_is_decided_in_this_method": true, "net_moment_μB_per_formula_unit": 6.83, "formation_energy_with_spin_orbit_eV_per_atom": -0.747, "band_gap_with_spin_orbit_eV": 0.0, "states_at_fermi_level_with_spin_orbit_per_eV_per_atom": 0.35, "dimensions_of_bonding": 2, "is_polar": false, "nearest_neighbours_Å": {"Mn–Se": 2.47, "Ta–Se": 2.56}, "neighbours": {"Mn": "6 Se (1 at 2.47, 2 at 2.50 and 3 at 2.54 Å) [MnSe₆ octahedron]", "Ta": "6 Se (2 at 2.56 and 4 at 2.59 Å) [TaSe₆ octahedron]", "Se1": "3 Mn (1 at 2.47 and 2 at 2.50 Å)", "Se2": "2 Mn at 2.54 Å and 1 Ta at 2.56 Å", "Se3": "1 Mn at 2.54 Å and 2 Ta at 2.59 Å"}, "shortest_distances_of_other_pairs_Å": {"Mn–Mn": 3.56, "Ta–Ta": 3.56, "Mn–Ta": 3.57}, "lowest_mixture_of_other_formulas": [{"formula": "TaSe3", "space_group": "P2_1/m", "share_of_atoms": 0.444, "formation_energy_eV_per_atom": -0.762, "structure_is_from": "the Materials Project"}, {"formula": "MnSe2", "space_group": "P-3m1", "share_of_atoms": 0.333, "formation_energy_eV_per_atom": -0.685, "structure_is_by_analogy": true}, {"formula": "MnSe", "space_group": "P6_3/mmc", "share_of_atoms": 0.222, "formation_energy_eV_per_atom": -0.93, "structure_is_from": "the Materials Project"}], "energy_above_that_mixture_meV_per_atom": 26}, "notes_on_the_results": {"notes": ["Through its 6 Se, Mn shares edges with 4 Mn and 2 Ta. Through its 6 Se, Ta shares edges with 4 Mn and 2 Ta.", "The strongest bonds, judged by their lengths, form layers, and the shortest contact between those is Se–Se at 3.61 Å.", "The MnSe₂ in the mixture lies 50 meV per atom below a measured form, which is in space group Pa-3 (COD 1010097)."]}, "run_times": {"relaxation_and_ground_state": ["The learned potential PET-OMat, first guess at the structure, which DFT may not use (9 atoms): 11 s on 4 vCPUs (Intel Xeon).", "r²SCAN+rVV10 single point (9 atoms, 60 k-points, spin-polarised): 16 s on 4 vCPUs (AMD EPYC).", "r²SCAN+rVV10 single point, 23 runs (spin-polarised, light settings): from 9 s (9 atoms, 240 k-points) to 57 s (36 atoms, 96 k-points) on 16 vCPUs (AMD EPYC), summing to 7.7 min.", "r²SCAN+rVV10 relaxation, 9 runs (spin-polarised): from 25 s (9 atoms, 480 k-points, 4 steps) to 5.2 min (36 atoms, 90 k-points, 9 steps) on 16 vCPUs (AMD EPYC), summing to 14 min.", "r²SCAN+rVV10 single point with band energies (9 atoms, 640 k-points, bands at 320 k-points, spin-polarised): 47 s on 16 vCPUs (AMD EPYC).", "r²SCAN+rVV10 single point with density of states (9 atoms, 135 k-points, 1,080-point k-mesh for the density of states, spin-polarised): 17 s on 16 vCPUs (AMD EPYC).", "r²SCAN+rVV10+SOC single point with density of states (9 atoms, 135 k-points, 1,080-point k-mesh for the density of states): 69 s on 16 vCPUs (AMD EPYC).", "Together these used 6.4 vCPU-hours."]}}